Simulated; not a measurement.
{"material": "Au(001) on Al-ended V₂AlC(0001) (211 MAX structure)", "family": "metal films on ceramics with which they would react", "design": {"metal": "Au(001)", "substrate": "V2AlC(0001):Al"}, "interface": "Au(001) on Al-ended V₂AlC(0001) (211 MAX structure)", "metal_structure": "fcc", "model": "A clean film on a clean face, at 0 K. It is strained to a common cell with at least six of its atoms to a layer, and never to a smaller one or a multiple of that, even where the two lattices match, so it usually meets the face at many different sites. The work of adhesion is the work to part them, or twice the metal's surface energy if that is less. The contact angle follows from it by the Young–Dupré equation.", "method": "r²SCAN+rVV10 with PAW at 450 eV, in the DFT code. The learned potential PET-MAD searched for the face's reconstruction and the film's placing, and DFT relaxed the lowest that it found, with the ceramic's lower half held and the film's outer layers rigid. There is no dipole correction. Each material's crystal and surface energy, and an insulator's band edges, were calculated once beforehand, and aren't among this design's timed runs.", "check_against_measurements": {"summary": "This method failed its check. On 45 pairs that would react, changes in the work of adhesion were 1.3 J/m² from those of liquid drops, mostly read at second hand, where 0.45 was allowed and predicting none gives 0.94. Under half of the large changes had the right sign. The drops' works were divided by 0.78, for temperature. A real drop lies on the products of its reaction, while this film lies on the unreacted crystal. The angle was not scored, and the height and any barrier are unchecked.", "properties": {}}, "warnings": ["This face's ending names its highest atoms, or an ionic crystal's highest cation, which needn't make up its whole outer plane."], "work_of_adhesion_J_per_m2": 2.79, "work_to_part_J_per_m2": 3.35, "work_to_part_before_sides_relax_J_per_m2": 3.48, "work_to_part_by_PET_MAD_J_per_m2": 2.59, "given_back_as_sides_relax_J_per_m2": {"film": 0.09, "ceramic": 0.04}, "contact_angle_degrees": 0, "metal_surface_energy_J_per_m2": 1.39, "ceramic_surface_energy_mean_of_both_faces_J_per_m2": 2.72, "first_layer_above_highest_ceramic_atom_angstrom": 2.02, "first_layer_to_nearest_ceramic_atom": {"Au–Al": {"least_angstrom": 2.44, "mean_angstrom": 2.5, "film_atoms": 10, "film_atoms_near_the_least": 10, "near_means_within_angstrom": 0.35}, "Au–V": {"least_angstrom": 4.19, "mean_angstrom": 4.4, "film_atoms": 10, "film_atoms_near_the_least": 8, "near_means_within_angstrom": 0.35}, "Au–C": {"least_angstrom": 5.36, "mean_angstrom": 5.5, "film_atoms": 10, "film_atoms_near_the_least": 9, "near_means_within_angstrom": 0.35}}, "in_the_top_angstrom_of_a_cell_of_the_bare_face": "1 Al", "area_angstrom2": 86.2, "film_principal_strains": [0.0674, -0.0393], "angle_as_laid_between_film_shortest_in_plane_bond_and_face_shortest_repeat_degrees": 15.3, "k_mesh": [3, 3, 1], "crystals": ["V₂AlC is indexed in P63/mmc, with a = 2.880 Å, c = 13.098 Å, as DFT relaxed it. It started from the Materials Project's entry mp-1025497, which PET-MAD relaxed first."], "structure_relaxed_by_PET_MAD": {"cell_angstrom": [[-4.32, 7.482, 0.0], [-7.2, -7.482, 0.0], [0.0, 0.0, 30.358]], "elements": ["Al", "Al", "Al", "Al", "Al", "Al", "Al", "Al", "Al", "Al", "Al", "Al", "V", "V", "V", "V", "V", "V", "V", "V", "V", "V", "V", "V", "C", "C", "C", "C", "C", "C", "C", "C", "C", "C", "C", "C", "V", "V", "V", "V", "V", "V", "V", "V", "V", "V", "V", "V", "Al", "Al", "Al", "Al", "Al", "Al", "Al", "Al", "Al", "Al", "Al", "Al", "V", "V", "V", "V", "V", "V", "V", "V", "V", "V", "V", "V", "C", "C", "C", "C", "C", "C", "C", "C", "C", "C", "C", "C", "V", "V", "V", "V", "V", "V", "V", "V", "V", "V", "V", "V", "Au", "Au", "Au", "Au", "Au", "Au", "Au", "Au", "Au", "Au", "Au", "Au", "Au", "Au", "Au", "Au", "Au", "Au", "Au", "Au", "Au", "Au", "Au", "Au", "Au", "Au", "Au", "Au", "Au", "Au", "Au", "Au", "Au", "Au", "Au", "Au", "Au", "Au", "Au", "Au"], "positions_angstrom": [[-8.662, -1.571, 16.408], [-7.166, 0.783, 16.462], [-5.825, 3.323, 16.419], [-7.262, -4.17, 16.467], [-5.783, -1.668, 16.409], [-4.313, 0.816, 16.564], [-2.927, 3.373, 16.486], [-10.02, 0.79, 16.402], [-4.374, -4.169, 16.393], [-2.842, -1.683, 16.368], [-1.385, 0.776, 16.434], [-4.3, 5.838, 16.349], [-7.205, -0.84, 14.295], [-5.763, 1.652, 14.321], [-4.322, 4.146, 14.303], [-5.77, -3.327, 14.27], [-4.32, -0.83, 14.307], [-2.886, 1.658, 14.306], [-8.646, -3.334, 14.288], [-8.636, 1.67, 14.294], [-7.202, 4.162, 14.28], [-1.436, -0.82, 14.282], [-7.203, -5.81, 14.28], [-10.078, -0.83, 14.279], [-8.639, 0.003, 13.155], [-7.197, 2.492, 13.165], [-5.76, 4.988, 13.158], [-7.209, -2.497, 13.153], [-5.764, -0.003, 13.17], [-4.326, 2.487, 13.174], [-2.885, 4.983, 13.158], [-5.76, -4.989, 13.152], [-4.326, -2.49, 13.159], [-2.887, 0.001, 13.163], [-1.45, 2.49, 13.161], [-0.0, 0.005, 13.148], [-8.643, -1.667, 12.025], [-7.197, 0.83, 12.032], [-5.759, 3.317, 12.035], [-7.208, -4.162, 12.024], [-5.763, -1.662, 12.029], [-4.326, 0.829, 12.038], [-2.888, 3.317, 12.034], [-10.078, 0.832, 12.023], [-4.319, -4.16, 12.026], [-2.885, -1.663, 12.029], [-1.448, 0.831, 12.027], [-4.322, 5.814, 12.027], [-7.2, -0.831, 9.853], [-5.76, 1.663, 9.853], [-4.32, 4.157, 9.853], [-5.76, -3.325, 9.853], [-4.32, -0.831, 9.853], [-2.88, 1.663, 9.853], [-8.64, -3.325, 9.853], [-8.64, 1.663, 9.853], [-7.2, 4.157, 9.853], [-1.44, -0.831, 9.853], [-7.2, -5.82, 9.853], [-10.08, -0.831, 9.853], [-8.642, -1.661, 7.694], [-7.202, 0.833, 7.694], [-5.762, 3.327, 7.694], [-7.202, -4.155, 7.694], [-5.762, -1.661, 7.694], [-4.322, 0.833, 7.694], [-2.882, 3.327, 7.694], [-10.082, 0.833, 7.694], [-4.322, -4.155, 7.694], [-2.882, -1.661, 7.694], [-1.442, 0.833, 7.694], [-4.322, 5.821, 7.694], [-8.642, 0.002, 6.545], [-7.202, 2.496, 6.545], [-5.762, 4.99, 6.545], [-7.202, -2.492, 6.545], [-5.762, 0.002, 6.545], [-4.322, 2.496, 6.545], [-2.882, 4.99, 6.545], [-5.762, -4.986, 6.545], [-4.322, -2.492, 6.545], [-2.882, 0.002, 6.545], [-1.442, 2.496, 6.545], [-0.002, 0.002, 6.545], [-7.202, -0.829, 5.5], [-5.762, 1.665, 5.5], [-4.322, 4.159, 5.5], [-5.762, -3.323, 5.5], [-4.322, -0.829, 5.5], [-2.882, 1.665, 5.5], [-8.642, -3.323, 5.5], [-8.642, 1.665, 5.5], [-7.202, 4.159, 5.5], [-1.442, -0.829, 5.5], [-7.202, -5.817, 5.5], [-10.082, -0.829, 5.5], [-17.552, -3.299, 18.489], [-14.507, -1.055, 18.759], [-17.28, -0.278, 18.549], [-20.098, 0.274, 18.55], [-11.284, 1.22, 18.53], [-14.023, 1.75, 18.511], [-16.607, 2.566, 18.701], [-14.842, -3.968, 18.635], [-13.262, 4.593, 18.522], [-11.751, -1.964, 18.78], [-16.704, -5.246, 20.637], [-13.388, -3.004, 20.834], [-16.166, -2.261, 20.767], [-18.899, -1.545, 20.642], [-10.079, -0.739, 20.742], [-12.798, 0.054, 20.748], [-15.584, 0.742, 20.783], [-18.347, 1.439, 20.726], [-12.208, 2.986, 20.701], [-14.933, 3.718, 20.758], [-17.794, -3.372, 22.808], [-14.482, -1.127, 22.808], [-17.218, -0.379, 22.808], [-19.954, 0.369, 22.808], [-11.17, 1.118, 22.808], [-13.906, 1.866, 22.808], [-16.642, 2.614, 22.808], [-15.058, -4.12, 22.808], [-13.33, 4.859, 22.808], [-11.746, -1.875, 22.808], [-16.714, -5.243, 24.858], [-13.402, -2.998, 24.858], [-16.138, -2.25, 24.858], [-18.874, -1.501, 24.858], [-10.09, -0.753, 24.858], [-12.826, -0.005, 24.858], [-15.562, 0.743, 24.858], [-18.298, 1.492, 24.858], [-12.25, 2.988, 24.858], [-14.986, 3.736, 24.858]]}, "structure_relaxed_by_DFT": {"cell_angstrom": [[-4.32, 7.482, 0.0], [-7.2, -7.482, 0.0], [0.0, 0.0, 30.358]], "elements": ["Al", "Al", "Al", "Al", "Al", "Al", "Al", "Al", "Al", "Al", "Al", "Al", "V", "V", "V", "V", "V", "V", "V", "V", "V", "V", "V", "V", "C", "C", "C", "C", "C", "C", "C", "C", "C", "C", "C", "C", "V", "V", "V", "V", "V", "V", "V", "V", "V", "V", "V", "V", "Al", "Al", "Al", "Al", "Al", "Al", "Al", "Al", "Al", "Al", "Al", "Al", "V", "V", "V", "V", "V", "V", "V", "V", "V", "V", "V", "V", "C", "C", "C", "C", "C", "C", "C", "C", "C", "C", "C", "C", "V", "V", "V", "V", "V", "V", "V", "V", "V", "V", "V", "V", "Au", "Au", "Au", "Au", "Au", "Au", "Au", "Au", "Au", "Au", "Au", "Au", "Au", "Au", "Au", "Au", "Au", "Au", "Au", "Au", "Au", "Au", "Au", "Au", "Au", "Au", "Au", "Au", "Au", "Au", "Au", "Au", "Au", "Au", "Au", "Au", "Au", "Au", "Au", "Au"], "positions_angstrom": [[-8.663, -1.564, 16.36], [-7.174, 0.796, 16.414], [-5.849, 3.323, 16.369], [-7.293, -4.171, 16.435], [-5.792, -1.657, 16.358], [-4.331, 0.815, 16.516], [-2.977, 3.364, 16.451], [-10.012, 0.794, 16.347], [-4.388, -4.166, 16.336], [-2.859, -1.681, 16.307], [-1.4, 0.766, 16.393], [-4.306, 5.837, 16.292], [-7.214, -0.842, 14.256], [-5.772, 1.651, 14.279], [-4.333, 4.147, 14.267], [-5.781, -3.326, 14.24], [-4.331, -0.831, 14.266], [-2.896, 1.654, 14.284], [-8.659, -3.335, 14.261], [-8.646, 1.668, 14.256], [-7.21, 4.162, 14.24], [-1.444, -0.822, 14.245], [-7.209, -5.812, 14.256], [-10.086, -0.828, 14.243], [-8.646, 0.002, 13.124], [-7.203, 2.491, 13.134], [-5.766, 4.989, 13.129], [-7.219, -2.498, 13.129], [-5.771, -0.003, 13.138], [-4.332, 2.485, 13.149], [-2.893, 4.983, 13.134], [-5.767, -4.989, 13.128], [-4.333, -2.491, 13.13], [-2.892, 0.002, 13.138], [-1.457, 2.489, 13.144], [-0.006, 0.006, 13.123], [-8.651, -1.668, 12.002], [-7.203, 0.831, 12.004], [-5.763, 3.319, 12.008], [-7.215, -4.162, 12.005], [-5.771, -1.663, 12.004], [-4.329, 0.831, 12.01], [-2.893, 3.317, 12.012], [-10.087, 0.834, 11.999], [-4.326, -4.158, 12.002], [-2.89, -1.66, 12.004], [-1.453, 0.835, 12.007], [-4.327, 5.817, 12.002], [-7.2, -0.831, 9.853], [-5.76, 1.663, 9.853], [-4.32, 4.157, 9.853], [-5.76, -3.325, 9.853], [-4.32, -0.831, 9.853], [-2.88, 1.663, 9.853], [-8.64, -3.325, 9.853], [-8.64, 1.663, 9.853], [-7.2, 4.157, 9.853], [-1.44, -0.831, 9.853], [-7.2, -5.82, 9.853], [-10.08, -0.831, 9.853], [-8.642, -1.661, 7.694], [-7.202, 0.833, 7.694], [-5.762, 3.327, 7.694], [-7.202, -4.155, 7.694], [-5.762, -1.661, 7.694], [-4.322, 0.833, 7.694], [-2.882, 3.327, 7.694], [-10.082, 0.833, 7.694], [-4.322, -4.155, 7.694], [-2.882, -1.661, 7.694], [-1.442, 0.833, 7.694], [-4.322, 5.821, 7.694], [-8.642, 0.002, 6.545], [-7.202, 2.496, 6.545], [-5.762, 4.99, 6.545], [-7.202, -2.492, 6.545], [-5.762, 0.002, 6.545], [-4.322, 2.496, 6.545], [-2.882, 4.99, 6.545], [-5.762, -4.986, 6.545], [-4.322, -2.492, 6.545], [-2.882, 0.002, 6.545], [-1.442, 2.496, 6.545], [-0.002, 0.002, 6.545], [-7.202, -0.829, 5.5], [-5.762, 1.665, 5.5], [-4.322, 4.159, 5.5], [-5.762, -3.323, 5.5], [-4.322, -0.829, 5.5], [-2.882, 1.665, 5.5], [-8.642, -3.323, 5.5], [-8.642, 1.665, 5.5], [-7.202, 4.159, 5.5], [-1.442, -0.829, 5.5], [-7.202, -5.817, 5.5], [-10.082, -0.829, 5.5], [-17.535, -3.308, 18.422], [-14.464, -1.045, 18.677], [-17.26, -0.283, 18.495], [-20.098, 0.215, 18.476], [-11.272, 1.224, 18.464], [-13.991, 1.759, 18.479], [-16.576, 2.559, 18.618], [-14.811, -3.968, 18.538], [-13.242, 4.574, 18.445], [-11.706, -1.961, 18.707], [-16.684, -5.245, 20.523], [-13.373, -3.009, 20.722], [-16.144, -2.26, 20.652], [-18.887, -1.554, 20.542], [-10.069, -0.742, 20.656], [-12.786, 0.05, 20.655], [-15.582, 0.735, 20.684], [-18.344, 1.443, 20.614], [-12.189, 2.984, 20.598], [-14.919, 3.708, 20.661], [-17.789, -3.371, 22.658], [-14.477, -1.127, 22.658], [-17.213, -0.378, 22.658], [-19.949, 0.37, 22.658], [-11.165, 1.118, 22.658], [-13.901, 1.866, 22.658], [-16.637, 2.615, 22.658], [-15.053, -4.12, 22.658], [-13.325, 4.859, 22.658], [-11.741, -1.875, 22.658], [-16.709, -5.242, 24.708], [-13.397, -2.997, 24.708], [-16.133, -2.249, 24.708], [-18.869, -1.501, 24.708], [-10.085, -0.752, 24.708], [-12.821, -0.004, 24.708], [-15.557, 0.744, 24.708], [-18.293, 1.492, 24.708], [-12.245, 2.989, 24.708], [-14.981, 3.737, 24.708]]}, "work_of_adhesion_is_capped": "The calculated work to part is larger than the metal's own work of cohesion, so the work of adhesion is the latter. The work to part is the interface's, and a margin of under about 0.1 J/m² doesn't settle which would break first.", "notes_on_the_results": {"warnings": ["By PET-MAD's energies of known phases, these two would react, by 0.05 eV an atom. This is their contact before any new phase has grown."]}, "run_times": ["search of a film's placings with PET-MAD (136 atoms): 54 s on 16 vCPUs (AMD EPYC).", "r²SCAN+rVV10 relaxation of a slab, 5 runs (40 to 136 atoms): 42 to 482 s each on 16 vCPUs (AMD EPYC, Intel Xeon)."]}